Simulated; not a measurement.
{"formula": "La4O4Se2S", "space_group": "Amm2", "property": "second-order optical susceptibility", "method": {"name": "r²SCAN perturbation theory to third order, for the electrons at low frequency with the ions held", "program": "The DFT code, with our own scripts for the figures over directions", "known_error": "In our tests on 17 crystals with gaps over 1.5 eV in r²SCAN, a main entry was typically 15% from the one measured with infrared light and at worst 3 times it, in NaNO₂, and small entries were far rougher."}, "notes": ["The response has local fields but no excitons, and keeps r²SCAN's own gap, which is about 2.4 eV on its k-mesh, though a mesh can miss the band edges.", "d is half of χ⁽²⁾, in Voigt's notation with x, y and z along a, b and c. Symmetry, and Kleinman's at low frequency, gives the entries that aren't listed, and all change sign in the inverted crystal.", "A powder's d is Kurtz and Perry's root mean square over orientations, which ignores phase matching. The largest d is a size, without its sign.", "Miller's ratio is the powder's d over the cube of the mean linear susceptibility.", "The remaining notes are on the crystal's structure and ground state.", "The gap in r²SCAN is typically 20 to 30% too narrow, by our tests."], "values": {"powder_d_pm_per_V": 21.2, "largest_d_with_pump_and_harmonic_polarised_alike_pm_per_V": 38.0, "light_polarised_for_that_d": "at θ = 54° from z and φ = 0° from x", "d_pm_per_V": {"d31": -32.6, "d33": -1.73, "d32": 0.5}, "refractive_indices_for_light_polarised": {"along a": 3.06, "along b": 2.287, "along c": 2.213}, "miller_ratio_pm_per_V": 0.128}, "structure": {"cell": {"a": 8.497, "b": 4.082, "c": 13.141}, "sites": [["La", "2a", 0, 0, 0], ["La", "2b", 0.5, 0, 0.0249], ["La", "4c", 0.2326, 0, 0.6913], ["O", "2a", 0, 0, 0.5889], ["O", "2b", 0.5, 0, 0.6232], ["O", "4c", 0.2415, 0, 0.0948], ["Se", "4c", 0.3543, 0, 0.3633], ["S", "2a", 0, 0, 0.3149]], "relaxed_in": "r²SCAN", "starting_structure": "a calculated one, made by putting other elements into a structure from the Materials Project or the Crystallography Open Database and relaxing it with the learned potential PET-OMat"}, "ground_state": {"method": "r²SCAN", "program": "dft", "energy_above_hull_meV_per_atom": 2, "magnetic_order": "none"}, "run_times": {"this_property": ["r²SCAN DFPT Raman tensors and χ⁽²⁾ with their ground state (11 atoms, 108 k-points, 1,014-point k-mesh for the density and further k-points of its own for the field's response): 13 min on 16 vCPUs (AMD EPYC)."]}}